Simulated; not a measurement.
{"formula": "RbBa2P5O15", "space_group": "Pc", "property": "the band gap in LAK, TASK, mTASK or HLE17, semilocal stand-ins for a hybrid", "method": {"name": "a meta-GGA made for gaps, starting from the crystal as relaxed in r²SCAN", "program": "VASP 6.6.1", "settings": {"functional": "HLE17"}, "run_in": "HLE17", "in_general": "Each meta-GGA is self-consistent on the ground state's structure and magnetic order, without spin–orbit coupling. Against measured gaps, our mean signed errors for s–p semiconductors and for insulators over 4.5 eV were: TASK +0.1 and −0.5 eV, mTASK +0.4 and +0.5, LAK −0.2 and −2.4, HLE17 −0.3 and −1.7, and r²SCAN −0.6 and −2.5. All were low for oxides with empty d shells, and TASK averaged −0.7 in oxides and fluorides. VASP gives the levels, and our own scripts find the band edges. Any check in GPAW calls Libxc through a wrapper of our own for LAK and HLE17, and makes some of its PAW files afresh.", "caveats": ["HLE17's authors scaled its exchange and correlation empirically, partly to match semiconductors' measured band gaps, and this crystal may have been among those used."]}, "structure": {"cell": {"a": 8.716, "b": 7.334, "c": 13.935, "beta": 128.48}, "sites": [["Rb", "2a", 0, 0.1412, 0.0004], ["Ba", "2a", 0.1829, 0.3402, 0.3788], ["Ba", "2a", 0.5922, 0.3707, 0.2904], ["P", "2a", 0.0921, 0.3933, 0.6082], ["P", "2a", 0.3924, 0.158, 0.985], ["P", "2a", 0.4161, 0.152, 0.7836], ["P", "2a", 0.7601, 0.3456, 0.6195], ["P", "2a", 0.8058, 0.0494, 0.1866], ["O", "2a", 0.1987, 0.455, 0.1986], ["O", "2a", 0.2353, 0.2242, 0.646], ["O", "2a", 0.2953, 0.013, 0.4789], ["O", "2a", 0.3289, 0.2117, 0.8533], ["O", "2a", 0.361, 0.3239, 0.0338], ["O", "2a", 0.4242, 0.049, 0.2773], ["O", "2a", 0.5777, 0.3591, 0.4899], ["O", "2a", 0.5896, 0.2674, 0.8291], ["O", "2a", 0.621, 0.1231, 0.0555], ["O", "2a", 0.7587, 0.1634, 0.6816], ["O", "2a", 0.8112, 0.1244, 0.2882], ["O", "2a", 0.8167, 0.4961, 0.7075], ["O", "2a", 0.9364, 0.2987, 0.616], ["O", "2a", 0.979, 0.0825, 0.1922], ["O", "2a", 0.9947, 0.435, 0.4769]], "relaxed_in": "r²SCAN", "starting_structure": "a measured one from the Crystallography Open Database"}, "values": {"band_gap_in_HLE17_in_eV": 6.65, "excess_of_the_least_direct_gap_over_the_band_gap_in_HLE17_in_eV": 0.03}, "notes_on_the_results": {"notes": ["Band gap in HLE17, by VASP, on the structure that r²SCAN gave: 6.65 eV, indirect, from the zone-boundary point k = (0.5, 0.5, 0) to Γ. The least direct gap is 6.68 eV, at Γ. Here k is in the reciprocal axes of the conventional cell.", "Band gap in r²SCAN itself, by our DFT code in the ground state: 6.00 eV, indirect, from the zone-boundary point k = (0.5, 0.5, 0) to Γ."]}, "run_times": {"this_calculation": ["VASP, HLE17 ground state and band-edge search (46 atoms, 18 k-points): 45 min on 16 vCPUs (AMD EPYC)."]}}